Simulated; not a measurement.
{"formula": "HgCdSe2", "space_group": "Cm", "property": "surface energy and band edges", "of": {"face": "(2 0 -1)", "terminations": ["Se, with Cd at 0.32 Å, Se at 1.38 Å and Cd at 1.72 Å beneath it as cut", "Hg, with Se at 0.36 Å and Hg at 1.39 Å beneath it as cut"]}, "method": {"name": "r²SCAN+rVV10 on a slab", "program": "dft"}, "notes": ["The cut breaks 4.9 Hg–Se (2.66 Å) and 2.4 Cd–Se (2.64 Å) bonds per nm², for the two new faces together.", "The slab's two sides differ, so its energy and stress are their means, and any pair of numbers is in the order of the terminations.", "The slab is bare and stoichiometric. A learned potential (PET-OMat) chose its cut.", "The values leave out spin–orbit coupling.", "The remaining notes are on the crystal's structure and ground state.", "With spin–orbit coupling a gap in r²SCAN+rVV10 is usually too narrow, so it needn't be nearer the real one than the gap without."], "caution": "Some of these results are doubtful; see the notes after them.", "structure": {"cell": {"a": 14.368, "b": 4.334, "c": 7.486, "beta": 100.07}, "sites": [["Hg", "2a", 0, 0, 0], ["Hg", "2a", 0.2498, 0, 0.747], ["Cd", "2a", 0.5001, 0, 0.4979], ["Cd", "2a", 0.7504, 0, 0.2469], ["Se", "2a", 0.1885, 0, 0.0624], ["Se", "2a", 0.4379, 0, 0.8098], ["Se", "2a", 0.6865, 0, 0.5573], ["Se", "2a", 0.9371, 0, 0.3139]], "relaxed_in": "r²SCAN+rVV10", "starting_structure": "a calculated one from the Alexandria database", "slab": {"atoms": 32, "thickness_A": 22.5, "surface_cell": {"a": 4.33, "b": 9.67, "gamma": 77.1}}}, "values": {"mean_surface_energy_J_per_m2": null, "ionisation_energy_eV": null, "electron_affinity_eV": null}, "ground_state": {"method": "r²SCAN+rVV10", "program": "dft", "energy_above_hull_meV_per_atom": 17, "magnetic_order": "none"}, "notes_on_the_results": {"notes": ["As cut, the slab seems to have an electric field inside, from a polar cut or from charge that passes between its sides, and it wasn't relaxed. Another termination of this face needn't have one. Such a field tilts a slab's levels, and makes its energy depend on its thickness. So its figures are unreliable, and none is given as a value.", "The remaining notes are on the crystal's structure and ground state.", "In r²SCAN+rVV10, a gap as narrow as this crystal's is often half the real one, or less."], "on_the_method": {"known_error": "None applies, since it gives no value."}}, "run_times": {"this_property": ["The learned potential PET-OMat, first guess at the structure, which DFT may not use (8 atoms): 9 s on 4 vCPUs (AMD EPYC).", "The learned potential PET-OMat, screening and relaxations of candidate slabs, 5 runs (at most 128 atoms): from 26 s (1 face) to 5.5 min (16 faces) on 16 vCPUs, summing to 8.1 min.", "r²SCAN+rVV10 relaxation in a fixed cell, 8 runs (6 k-points, cell with vacuum): from 43 s (40 atoms, 4 steps) to 2.7 min (64 atoms, 7 steps) on 16 vCPUs (AMD EPYC), summing to 13 min.", "r²SCAN+rVV10 single point, 31 runs: from 11 s (8 atoms, 128 k-points) to 4.8 min (48 atoms, 56 k-points, cell with vacuum) on 16 vCPUs (AMD EPYC), summing to 39 min.", "r²SCAN+rVV10 single point, 3 runs (8 atoms): from 29 s (126 k-points) to 38 s (128 k-points) on 4 vCPUs (AMD EPYC), summing to 98 s.", "r²SCAN+rVV10 single point with band energies, 4 runs (64 atoms, cell with vacuum): from 3.2 min (8 k-points, bands at 17 k-points) to 4.0 min (14 k-points, bands at 15 k-points) on 16 vCPUs (AMD EPYC), summing to 14 min.", "r²SCAN+rVV10 single point with band energies, 2 runs (8 atoms, bands at 1 k-point): 14 s (72 k-points) and 14 s (80 k-points) on 4 vCPUs (AMD EPYC).", "HSE06 single point, 5 runs: from 26 s (8 atoms, 72 k-points) to 6.2 min (40 atoms, 6 k-points, cell with vacuum) on 16 vCPUs (AMD EPYC), summing to 18 min.", "HSE06 single point with band energies (8 atoms, 72 k-points, bands at 5 k-points): 56 s on 16 vCPUs (AMD EPYC).", "Together these used 25 vCPU-hours.", "These runs were for 8 cuts of its faces together."]}}